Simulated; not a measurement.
{"material": "Ni₃In with Au on 7 of 18 Ni sites", "family": "alloyed compounds of solder joints and wire bonds", "design": {"compound": "Ni3In", "pad_additive": "Au", "pad_percent": 40, "solder_additive": "none", "solder_percent": 20}, "formula": "Ni11Au7In6", "started_from": "a structure of the plain compound from a list of calculated crystals, which a learned potential may have relaxed", "space_group_of_that_start": "P6_3/mmc", "method": "r²SCAN, at 0 K, with the cell and atoms relaxed and without spin–orbit coupling", "check_against_measurements": {"summary": "For plain compounds the change of volume passed its check against diffraction, where differences between two missed by 1.6 percentage points (root mean square, 106 crystals), or 2.1 for those of Fe and Co (19). So did an additive's effect on it in alloys without Fe or Co, missing by 0.8 in 10 series. The heat was compared with calorimetry on 52 crystals, and on 11 additions, whose effects it missed by 3.7 kJ for each mole of atoms, against a bar of 2.5, and the energy above rivals is unchecked.", "properties": {"change of volume": {"bar": "missed, with an error in an additive's effect of 1.01 percentage points in alloys with Fe or Co, the only ones that missed, against a bar of 1 and 1.7 for predicting no change", "least_change_taken_as_resolved": "2.2 percentage points"}, "heat of reaction": {"bar": "missed, with an error in a change of 11 kJ for each mole of atoms, against a bar of 8 and 27 for predicting no change", "least_change_taken_as_resolved": "11.1 kJ/mol of atoms"}}}, "warnings": "The compound is in the lowest of the ordered structures that were tried, which isn't always the one that is known, and it may form only when hot or under pressure. Most measured compounds of Cu, Ni, Fe and Co give out more heat than is calculated, so a positive heat needn't mean that one doesn't form. The rivals are the elements and a list of binary compounds, calculated in the same way, with no solid solutions or ternary compounds. Phonons aren't tested.", "volume_change_on_forming_from_the_solid_elements_percent": -10.78, "heat_of_formation_kJ_per_mole_of_atoms": -7.47, "energy_above_its_rivals_kJ_per_mole_of_atoms": 5.04, "rivals_lowest_mixture_by_shares_of_the_atoms": {"Ni": 0.403, "Au3In2": 0.486, "NiIn": 0.111}, "largest_move_of_an_atom_on_relaxing_angstrom": 0.21, "largest_strain_of_the_cells_shape_percent": 3.7, "passes_the_test_of_stability": true, "test_of_stability": "On relaxing, no atom moves by over 0.6 Å and the cell's shape strains by at most 12%. The crystal also lies at most 5 kJ for each mole of atoms above its rivals, or, if the compound without additives already lies above its own rivals, at most 5 kJ more than that.", "volume_cubic_angstrom_per_atom": 14.724, "density_g_per_cm3": 12.75, "structure_before_relaxing": {"cell_angstrom": [[7.0947, 0.0, 0.0], [0.5531, 7.0731, 0.0], [0.5531, 0.5115, 7.0546]], "symbols": ["In", "In", "Au", "Au", "Ni", "Au", "Ni", "Ni", "In", "In", "Au", "Ni", "Ni", "Au", "Ni", "Ni", "In", "In", "Au", "Ni", "Ni", "Au", "Ni", "Ni"], "fractional_positions": [[0.58333, 0.91667, 0.25], [0.75, 0.41667, 0.08333], [0.7401, 0.58333, 0.42656], [0.91667, 0.7599, 0.07344], [0.09323, 0.40677, 0.25], [0.59323, 0.75, 0.90677], [0.41667, 0.57344, 0.2599], [0.2401, 0.92656, 0.08333], [0.25, 0.58333, 0.91667], [0.41667, 0.08333, 0.75], [0.40677, 0.25, 0.09323], [0.58333, 0.42656, 0.7401], [0.7599, 0.07344, 0.91667], [0.2599, 0.41667, 0.57344], [0.08333, 0.2401, 0.92656], [0.90677, 0.59323, 0.75], [0.91667, 0.25, 0.58333], [0.08333, 0.75, 0.41667], [0.07344, 0.91667, 0.7599], [0.25, 0.09323, 0.40677], [0.42656, 0.7401, 0.58333], [0.92656, 0.08333, 0.2401], [0.75, 0.90677, 0.59323], [0.57344, 0.2599, 0.41667]]}, "structure_after_relaxing": {"cell_angstrom": [[7.0444, 0.0003, 0.1957], [0.5495, 7.2048, -0.0026], [0.7439, 0.5033, 6.9819]], "symbols": ["In", "In", "Au", "Au", "Ni", "Au", "Ni", "Ni", "In", "In", "Au", "Ni", "Ni", "Au", "Ni", "Ni", "In", "In", "Au", "Ni", "Ni", "Au", "Ni", "Ni"], "fractional_positions": [[0.55982, 0.91969, 0.27104], [0.75844, 0.40736, 0.06619], [0.73197, 0.58094, 0.4363], [0.91218, 0.75165, 0.08648], [0.08037, 0.41662, 0.25576], [0.58765, 0.74885, 0.89993], [0.42375, 0.58036, 0.24463], [0.25504, 0.92111, 0.07726], [0.24521, 0.57549, 0.92361], [0.43468, 0.08451, 0.73425], [0.40132, 0.24802, 0.09703], [0.57698, 0.41448, 0.75418], [0.74599, 0.07882, 0.9217], [0.26313, 0.41573, 0.56844], [0.08908, 0.247, 0.91426], [0.92038, 0.58578, 0.74108], [0.90072, 0.25252, 0.60093], [0.10449, 0.75068, 0.40898], [0.07924, 0.92423, 0.7518], [0.24182, 0.09102, 0.42136], [0.41331, 0.7468, 0.59047], [0.92988, 0.09229, 0.24478], [0.75789, 0.91301, 0.57978], [0.58664, 0.25306, 0.40978]]}, "additives_sites": "One ordered arrangement, the lowest that the learned potential PET-MAD found on relaxing candidates. It also gave the starting volume.", "unused_percentage": "Where the design's additive is \"none\", nothing is added, and the percentage beside it has no effect.", "run_times": ["search of arrangements with the learned potential PET-MAD (24 atoms): 128 s on 16 vCPUs (AMD EPYC).", "r²SCAN relaxation of the cell (24 atoms): 3,086 s on 16 vCPUs (Intel Xeon).", "r²SCAN relaxation of the cell (24 atoms): 715 s on 60 vCPUs (AMD EPYC).", "r²SCAN bands in the DFT code (24 atoms): 157 s on 60 vCPUs (AMD EPYC)."]}